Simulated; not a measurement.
{"formula": "CsK2TaO4", "space_group": "I-42m", "property": "relaxed structure and formation energy", "method": {"name": "r²SCAN", "program": "dft", "known_error": "On oxides and halides in our tests, it missed measured formation enthalpies by 0.07 eV per atom and volumes by 1% on average. Its competing phases and elements may have used any of our builds. Put on one zero, their energies agreed within 0.13 meV per atom in nine of ten, but about one magnetic run in fifty ended in another state."}, "notes": ["A learned potential took the relaxation's first steps, and DFT finished it. No distortion of lower symmetry was looked for, except any that an order of spins or orbitals brings, so the crystal may be unstable against one.", "The values with spin–orbit coupling rest on a further run, with no atom moved. All the others leave it out.", "The hull is built from a list of measured and predicted phases of these elements, in the same method. Most of those were relaxed by a learned potential and then loosely by DFT, which in a few left the potential's cell as it was.", "In our tests the cohesive energies of 22 transition metals missed by 0.4 eV per atom on average, and a compound carries its elements' errors in proportion.", "The formation energy is relative to bcc Cs, bcc K, bcc Ta and O₂ molecules.", "Our list of phases has no other structure of this formula, so none was compared.", "In a wide-gap oxide of Ti, V, Nb, Ta, Mo or W, the gap in r²SCAN is typically 0 to 15% below the measured edge of absorption, by our tests."], "structure": {"cell": {"a": 6.531, "c": 8.086}, "sites": [["Cs", "2a", 0, 0, 0], ["K", "4d", 0, 0.5, 0.25], ["Ta", "2b", 0, 0, 0.5], ["O", "8i", 0.1657, 0.1657, 0.3696]], "relaxed_in": "r²SCAN", "before_relaxation": {"source": "a calculated one from the Alexandria database", "space_group": "I-42m", "cell": {"a": 6.566, "c": 8.393}, "sites": [["Cs", "2a", 0, 0, 0], ["K", "4d", 0, 0.5, 0.25], ["Ta", "2b", 0, 0, 0.5], ["O", "8i", 0.1668, 0.1668, 0.3733]]}}, "values": {"formation_energy_eV_per_atom": -2.444, "energy_above_hull_meV_per_atom": 6, "cohesive_energy_eV_per_atom": 5.16, "band_gap_eV": 4.43, "gap_is_direct": true, "least_direct_gap_eV": 4.43, "density_g_per_cm3": 4.39, "volume_Å3_per_atom": 21.56, "magnetic_order": "none", "formation_energy_with_spin_orbit_eV_per_atom": -2.443, "band_gap_with_spin_orbit_eV": 4.42, "least_direct_gap_with_spin_orbit_eV": 4.42, "dimensions_of_bonding": 3, "is_polar": false, "nearest_neighbours_Å": {"Ta–O": 1.86, "K–O": 2.62, "Cs–O": 3.26}, "neighbours": {"Cs": "8 O (4 at 3.26 and 4 at 3.36 Å) [distorted CsO₈ triangular dodecahedron]", "K": "4 O at 2.62 Å [KO₄, with angles of 98 and 137°]", "Ta": "4 O at 1.86 Å [TaO₄ tetrahedron]", "O": "1 Ta at 1.86 Å, 2 K at 2.62 Å and 2 Cs at 3.26 and 3.36 Å"}, "shortest_distances_of_other_pairs_Å": {"Cs–K": 3.84, "K–Ta": 3.84}, "lowest_mixture_of_other_formulas": [{"formula": "K3TaO4", "space_group": "P-1", "share_of_atoms": 0.667, "formation_energy_eV_per_atom": -2.459, "structure_is_by_analogy": true}, {"formula": "Cs3TaO4", "space_group": "Pnma", "share_of_atoms": 0.333, "formation_energy_eV_per_atom": -2.432, "structure_is_from": "Alexandria"}], "energy_above_that_mixture_meV_per_atom": 6}, "notes_on_the_results": {"notes": ["The relaxed crystal is itself among the listed phases, one from Alexandria.", "No moments survive from a start with parallel spins.", "The band gap is direct, at Γ."]}, "run_times": {"relaxation_and_ground_state": ["The learned potential PET-MAD, first guess at the structure, which DFT may not use (8 atoms): 13 s on 4 vCPUs (AMD EPYC).", "r²SCAN single point, 3 runs (8 atoms): from 8 s (45 k-points) to 14 s (75 k-points, spin-polarised) on 4 vCPUs (Intel Xeon), summing to 35 s.", "r²SCAN relaxation (8 atoms, 75 k-points, 5 steps): 13 s on 4 vCPUs (Intel Xeon).", "r²SCAN single point with band energies, 2 runs (8 atoms, 75 k-points): 9 s (bands at 3 k-points) and 20 s (bands at 59 k-points) on 4 vCPUs (Intel Xeon).", "r²SCAN+SOC single point with band energies (8 atoms, 45 k-points, bands at 8 k-points): 38 s on 4 vCPUs (Intel Xeon).", "Together these used 8.5 vCPU-minutes."]}}